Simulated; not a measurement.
{"formula": "Na3SmBr6", "space_group": "R-3", "property": "point defect", "of": {"defect": "Sm vacancy"}, "method": {"name": "r²SCAN+rVV10 supercell at one k-point, searched from several starting structures in PBEsol, corrected for its size, and set against HSE06's band edges", "program": "VASP 6.6.1, with our DFT code for the band edges and the permittivity, and pydefect 0.10.1 for the correction"}, "notes": ["Charges from +3 to −3 were calculated, in a supercell of 50 atoms whose images lie 10.8 Å apart. There, at one mean-value k-point, away from Γ, VASP relaxed 37 defect structures with PBEsol, and then, with r²SCAN+rVV10, the best at each charge that the defect held. A relaxation stops, often at its first step in the second functional, once it is predicted to gain under 4 meV more in the first or 8 meV in the second, and that gain is counted. One that runs out of steps may have up to 50 meV left. The size correction (after Kumagai and Oba) uses a static permittivity of 5.7 to 7.9 by axis.", "The remaining notes are on the crystal's structure and ground state.", "Sm is calculated as trivalent, with its 4f electrons held in the core, so their moment and levels are left out. Its PAW file is pslibrary's, regenerated with an added f projector that was set by agreement with VASP.", "Sm's empty 4f level may really lie below the conduction band, and narrow the gap.", "The gap in r²SCAN+rVV10 is usually too narrow, unless a real 4f level lies inside it."], "caution": "Some of these results are doubtful; see the notes after them.", "structure": {"cell": {"a": 7.297, "c": 20.157}, "sites": [["Na", "3a", 0, 0, 0], ["Na", "6c", 0, 0, 0.3116], ["Sm", "3b", 0, 0, 0.5], ["Br", "18f", 0.0137, 0.3646, 0.252]], "relaxed_in": "r²SCAN+rVV10", "starting_structure": "a calculated one from the Open Quantum Materials Database"}, "values": {"stable_charges": null, "transition_levels": null, "formation_energy_with_fermi_level_at_valence_band_top_eV": null, "formation_energy_with_fermi_level_in_mid_gap_eV": null}, "ground_state": {"method": "r²SCAN+rVV10", "program": "our DFT code", "energy_above_hull_meV_per_atom": 38, "magnetic_order_without_4f_moments": "none"}, "notes_on_the_results": {"notes": ["The band edges are HSE06's, by our DFT code, 5.6 eV apart. Aligned by the mean electrostatic potential, HSE06's valence-band top lies 0.45 eV below r²SCAN+rVV10's, and its conduction-band bottom 0.29 eV above r²SCAN+rVV10's, whose gap is 4.85 eV with the supercell's settings. The 4f electrons of Sm are held in the core, so any band edge, level or trapping that they would bring is left out. Unless it is said below, a deep level stays put while those edges move, so its depth changes by that edge's shift.", "The defect's levels aren't settled, since at a charge of +3 and +1 the whole cell rearranged. Started from the same rearrangement, the perfect supercell gains nothing that matters in PBEsol, so the rearrangement is the defect's own, and reaches too far for this cell.", "The study goes on without counting those runs of the defect, so none of the numbers below is settled. That leaves no calculated state at a charge of +3, though one there may be stable. It may lie far lower, so any formation energy below may be far too high, and any charge beyond those that were calculated is a guess. As the Fermi level rises through the gap, the defect's charge goes from +1 to 0, then −2, then −3. (+1/0) lies 1.25 eV above the valence-band top and 4.34 eV below the conduction-band bottom. (0/−2) isn't settled: it comes out 1.75 eV above the valence-band top and 3.83 eV below the conduction-band bottom, but would move towards the trapped hole's level by as much as that one is too deep, divided by its change of charge. The crossing (0/−3) doesn't depend on that, and lies 2.30 eV above the valence-band top. (−2/−3) lies 3.40 eV above the valence-band top and 2.19 eV below the conduction-band bottom: its hole traps itself on a pair of Br that were 4.19 Å apart. That comes from the closed shell's own orbital, counted from the band edge, which avoids the self-interaction that spreads such a carrier. This level moves with that edge, so HSE06's shift is no part of its depth.", "At a charge of −3, one Na atom nearby moves 1.0 Å towards the site, and then has 6 Br at 2.78 to 3.35 Å, while one other Na atom moves 1.0 Å towards the site. At a charge of 0, with one unpaired electron and 95% of the atoms' spin on three Br, one Br atom nearby moves 2.4 Å, into the empty site, and then has 4 Br at 2.54 to 3.03 Å. At a charge of +1, one Br atom nearby moves 2.5 Å, into the empty site, and then has 4 Br at 2.56 to 2.59 Å. At a charge of −2 the defect has the trapped hole. It is shared by two Br, which close from 4.19 to 3.02 Å and hold 53% and 42% of its orbital.", "Formation energy, not settled: 3.27 eV with the Fermi level in mid-gap (4.10 eV at the valence-band top and −4.51 eV at the conduction-band bottom), under the conditions of growth that favour the defect most, with a chemical potential, counted from the element at 0 K, of −5.43 eV for Sm, in equilibrium with Br₂ gas at 1000 K and 1 bar and solid SmBr₃ from the Materials Project. Under the conditions that favour it least, it costs 4.79 eV more. Where the energy is below zero, the defect would form until it had moved the Fermi level. The competing phases have Sm only as trivalent, so a real phase with another valence could raise the defect's least cost. These energies put the crystal 38 meV per atom above its competing phases of other formulas, so it is taken as level with them, which narrows the chemical potentials' range or fixes them.", "At a charge of −2 the defect can capture an electron from the conduction-band bottom, which frees 2.19 eV. Its luminescence isn't settled, since its levels aren't, so these numbers are only for information. The atoms then move, by 10.5 amu^½ Å in mass-weighted distance, and give 1.26 eV to phonons, so the emission peaks at 0.92 eV. Of that relaxation, 0.23 eV is the correction for the cell's size, mostly for the ions' polarisation beyond it. The motion and its forces are only those within the cell. By the forces that set off that motion, the phonons' mean energy is 18 meV, and so the Huang–Rhys factor is 72. That makes the band 0.35 eV wide at half its height in the cold, and 0.61 eV at 300 K. The two states' parabolas cross 0.17 eV up, which is the classical barrier to capture without light. Any error in HSE06's gap passes into these energies.", "At a charge of +3, +1 and −1 at least one starting structure didn't settle, or rearranged the whole cell, and is left out. At a charge of −1 or above, the vacancy's holes can bond the anions around it in many ways. So further starting structures brought those anions together, or moved one towards the empty site. The most promising new structures, if any, were also relaxed in r²SCAN+rVV10, and count where it finds them clearly lower. A still lower one isn't ruled out.", "These further numbers aren't settled. States at a charge of +3 and +1 aren't counted, since the whole cell rearranged. If they are counted, then by r²SCAN+rVV10's own states, at +3, +2, +1, 0, −1, −2 and −3, without the trapped one, (+3/+1) lies 0.55 eV above the valence-band top, and (+1/0) lies 1.90 eV above the valence-band top.", "At a charge of 0 and +1 it has in effect become Br on Sm's site beside a vacancy of Br. No barrier to that change was calculated, so a plain vacancy may persist, with other levels. Only the nearest neighbours are listed, so longer bonds may be left out.", "The remaining notes are on the crystal's structure and ground state.", "Another structure of this formula, one built by analogy with a form of Na₃GdBr₆, in space group R3, lies 13 meV per atom below the crystal."], "on_the_method": {"known_error": "This sort of defect wasn't checked systematically, but donors' levels deeper than 0.1 eV were 0.4 eV from measured ones on average, and anion vacancies' 0.6 eV; formation energies were 0.5 eV off for Schottky and Frenkel pairs, nearly all in halides, and a like calculation of neutral oxygen vacancies was 0.8 eV off."}}, "run_times": {"this_property": ["Our DFT code, r²SCAN single point, 2 runs (10 atoms): 8 s (50 k-points) and 13 s (5×5×5 k-mesh) on 4 vCPUs (Intel Xeon).", "Our DFT code, r²SCAN single point with band energies, 4 runs (10 atoms): from 11 s (50 k-points, bands at 19 k-points) to 15 s (50 k-points, bands at 47 k-points) on 4 vCPUs (Intel Xeon), summing to 52 s.", "Our DFT code, HSE06 single point with band energies (10 atoms, 16 k-points, bands at 4 k-points): 45 s on 16 vCPUs (Intel Xeon).", "Our DFT code, r²SCAN DFPT Γ-point phonons, permittivity and Born charges with their ground state (10 atoms, 50 k-points, 72-point k-mesh for the field's response in a reduced basis, 256-point k-mesh for the sum of the electric susceptibility): 3.4 min on 16 vCPUs (Intel Xeon).", "pydefect, finite-size charge corrections, 57 runs: 2 to 5 s each on 4 vCPUs, summing to 2.4 min.", "Its runs, timed or not, include those on the perfect crystal, and any on an element, but not those behind its hull of competing phases."]}}